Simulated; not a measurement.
{"formula": "Ho2AlSi2", "space_group": "Immm", "property": "phonon-limited electrical resistivity", "method": {"name": "Harmonic phonons and their coupling to the electrons by linear response in r²SCAN, without spin–orbit coupling, and then the Boltzmann equation, whose result our own script scales to the converged plasma energy", "program": "our DFT code", "known_error": "In our tests it gave 0.35 to 1.6 times the measured resistivities of 37 compounds, and typically 0.85 times, but no crystal in those tests has 4f moments."}, "notes": ["The mesh of phonons stands for a supercell 12 Å wide. The electrons' smearing of 0.4 eV, with which the phonons were calculated, can hide a weak charge-density wave. For the sums over the Fermi surface, the phonons and their coupling were interpolated onto a much denser mesh.", "The resistivity that is given without an axis is the inverse of the conductivity's mean over directions, the mean free path is a mean too, and the plasma energy a root mean square.", "The 4f moments of Ho, which would scatter the carriers too, are left out.", "In our tests on 20 superconductors, λ in r²SCAN was typically 1.5 times the value inferred from experiment.", "The remaining notes are on the crystal's structure and ground state.", "Ho is calculated as trivalent, with its 4f electrons held in the core, so their moment and levels are left out. Its PAW file is pslibrary's, regenerated with an added f projector that was set by agreement with VASP."], "caution": "Some of these results are doubtful; see the notes after them.", "values": {"resistivity_300K_microohm_cm": 25, "resistivity_by_axis_300K_microohm_cm": {"a": 29, "b": 16, "c": 39}, "resistivity_rise_300K_percent_per_K": 0.39, "resistivity_77K_microohm_cm": 3.0, "resistivity_of_8nm_wire_along_best_of_three_axes_300K_microohm_cm": 27, "current_weighted_mean_free_path_300K_nm": 7.9, "drude_lifetime_300K_fs": 12, "electronic_thermal_conductivity_by_wiedemann_franz_300K_W_per_m_K": 30, "plasma_energy_eV": 4.1, "plasma_energy_by_axis_eV": {"a": 3.7, "b": 5.0, "c": 3.2}, "root_mean_square_fermi_speed_1e6_m_per_s": 0.53, "states_of_both_spins_at_fermi_level_per_eV_per_atom": 0.45, "electron_phonon_coupling_lambda": 0.38, "transport_electron_phonon_coupling": 0.38, "phonon_energy_below_which_half_of_the_transport_coupling_lies_meV": 23, "phonon_energy_below_which_half_of_the_resistivity_at_77K_lies_meV": 14}, "structure": {"cell": {"a": 4.053, "b": 5.665, "c": 8.663}, "sites": [["Ho", "4i", 0, 0, 0.2894], ["Al", "2b", 0, 0.5, 0.5], ["Si", "4g", 0, 0.2898, 0]], "relaxed_in": "r²SCAN", "starting_structure": "a measured one from the Crystallography Open Database"}, "ground_state": {"method": "r²SCAN", "program": "our DFT code", "energy_above_hull_meV_per_atom": 0, "magnetic_order_without_4f_moments": "none"}, "notes_on_the_results": {"notes": ["In μΩ cm, the resistivity is 1207 times the transport coupling, λ_tr, over the square of the plasma energy in eV, times 0.92 for how fully 300 K excites the phonons, and times 0.96 for the rest: the current favours the states that scatter least, and the bands change within kT of the Fermi level. The rise with temperature and the value at 77 K are by Ziman's formula, which at 77 K lay 10 to 80% above the full Boltzmann equation in our tests.", "The wire is a square one along b, the best of three directions at right angles, whose walls scatter every electron diffusely. Wires in other directions may differ: in our two tests on cubic metals, they gave up to 7% more in NiAl, and about twice as much in ReO₃.", "The mean free path isn't scaled to the converged plasma energy, and its convergence with the mesh for the Fermi surface wasn't checked. With an eighth of the points on the mesh for the Fermi surface, the resistivity comes out within 1%, and the wire's differs by under 1%. The full mesh's density of states is within 3% of the converged one. The phonons' own mesh wasn't refined. At q = (0, 0.5, 0.5) and q = (0.5, 0, 0.5) in the reciprocal axes of the cell that is given, where a distortion would double the primitive cell, the phonons are merely interpolated, so an instability there could be missed."]}, "run_times": {"this_property": ["Our DFT code, r²SCAN single point, 2 runs (5 atoms): 8 s (96 k-points) and 12 s (864 k-points) on 4 vCPUs (Intel Xeon).", "Our DFT code, r²SCAN relaxation (5 atoms, 576 k-points, 4 steps): 10 s on 16 vCPUs (Intel Xeon).", "Our DFT code, r²SCAN DFPT electron–phonon coupling with its ground state, Boltzmann resistivity and Eliashberg equations (5 atoms, 432 k-points, 16-point q-mesh, 8,192-point fine k- and q-mesh): 2.4 h on 16 vCPUs (Intel Xeon).", "Together these used 38 vCPU-hours."]}}